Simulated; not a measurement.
{"formula": "TiRhPdGa", "space_group": "I-4m2", "property": "orbital make-up of the electronic states", "method": {"name": "r²SCAN, with Löwdin's projections of the states", "program": "our DFT code", "known_error": "In our tests on 61 crystals, our DFT code and VASP agreed within 0.05 eV on a centre and 1 point on a share nine times in ten, but another choice of orbitals often changes a share by 10 to 60% of itself, and typically moves a centre by 0.1 eV, or by 0.3 for an early metal's d and 0.7 for a metal's p."}, "notes": ["Our DFT code projects the states on free atoms' orbitals, made orthogonal by Löwdin's method, and our own script averages over energy, so counts and shares are approximate.", "A shell's centre is the mean energy of the middle 80% of its filled states, over all its element's atoms, and its marks are the means around their 10% and 90% points. Its count includes its share of the bonds, so a formally empty shell has one too.", "Energies are from the Fermi level, and states are counted down to −12 eV, or −17 for Ti 3d, Ga 4s and Ga 4p. A shell may have gaps between its marks, so its centre is a mean and needn't be a level. Weight in a distant band can pull a mark far out, and the centre too.", "Densities of states are of both spins, and are converged to about 5%, except beside narrow peaks and in dips. Those at the Fermi level are averaged over about 0.1 eV, so beside a steep edge they take in its tail.", "The rest of the states lies in shells that aren't named, such as most elements' outer s, or in no orbital, as between the atoms. Most metals' empty p shells aren't projected on, so their neighbours' counts and shares take in part of that weight."], "values": {"filled_shells": {"Ti 3d": {"electrons_per_atom": 2.8, "centre_eV": -2.65, "lower_mark_eV": -5.6, "upper_mark_eV": -0.5}, "Rh 4d": {"electrons_per_atom": 8.3, "centre_eV": -3.13, "lower_mark_eV": -5.2, "upper_mark_eV": -1.7}, "Pd 4d": {"electrons_per_atom": 9.2, "centre_eV": -4.24, "lower_mark_eV": -5.6, "upper_mark_eV": -2.3}, "Ga 4s": {"electrons_per_atom": 1.2, "centre_eV": -7.5, "lower_mark_eV": -9.1, "upper_mark_eV": -2.2}, "Ga 4p": {"electrons_per_atom": 2.4, "centre_eV": -3.78, "lower_mark_eV": -6.0, "upper_mark_eV": -0.9}}, "states_at_the_fermi_level_per_eV_per_atom": 0.22, "mean_states_per_eV_per_atom_in_ranges_from_the_fermi_level": {"−1.5 to 0 eV": 0.38, "−0.3 to 0 eV": 0.25, "0 to 0.3 eV": 0.62, "0 to 1.5 eV": 0.97}, "shares_at_the_fermi_level_percent": {"Ti 3d": 45, "Rh 4d": 18, "Ga 4p": 17, "Pd 4d": 14, "the rest": 6}, "states_at_the_fermi_level_per_eV_per_atom_of_its_element": {"Ti 3d": 0.4, "Rh 4d": 0.16, "Pd 4d": 0.13, "Ga 4s": 0.004, "Ga 4p": 0.15}}, "structure": {"cell": {"a": 3.984, "c": 7.246}, "sites": [["Ti", "2a", 0, 0, 0], ["Rh", "2c", 0, 0.5, 0.25], ["Pd", "2d", 0, 0.5, 0.75], ["Ga", "2b", 0, 0, 0.5]], "relaxed_in": "r²SCAN", "starting_structure": "a calculated one from the Alexandria database"}, "ground_state": {"method": "r²SCAN", "program": "our DFT code", "energy_above_hull_meV_per_atom": 6, "magnetic_order": "none"}, "notes_on_the_results": {"notes": ["Within 1.5 eV of the Fermi level the density of states, per eV and atom and averaged over about 0.1 eV, is highest (2.05) at +1.10 eV. It stays above half of that from +0.93 to +1.28 eV. Within 1.5 eV of the Fermi level it is lowest (0.21) at −0.05 eV."]}, "run_times": {"this_property": ["Our DFT code, r²SCAN single point with density of states (4 atoms, 10×10×10 k-mesh, 19×19×19 k-mesh for the density of states): 39 s on 4 vCPUs (AMD EPYC)."]}}